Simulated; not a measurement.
{"property": "capture of carriers at a defect's level", "host": "β-Si₃N₄", "formula": "Si3N4", "space_group": "P6_3/m", "defect": "an interstitial Ir", "symbol": "Ir_i", "level": "(-2/-3)", "method": "Every value is calculated by DFT, and not measured, in our plane-wave PAW DFT code. Each is under its method's name: the screened hybrid HSE06; DD-r²SCAN, which is r²SCAN with a share of 1/ε∞ = 0.248 of unscreened exact exchange; the middle-range hybrid HISS; or plain r²SCAN, whose gap is too narrow. The cell has 168 sites, on r²SCAN's lattice, with one mean-value k-point and smooth cutoffs centred on 480 eV (HSE06 and HISS) and 570 eV (DD-r²SCAN and r²SCAN). Each charge's start came from a search of many sites, shapes and spins in r²SCAN and HSE06. HSE06 relaxed those starts. To find two states that a downhill path joins, one charge's structure is then given the other charge and relaxed. Each method relaxed both states at those spins, and followed each along the line through the minima, with closed shells kept unpolarised. Lower electronic states were searched for at both minima's structures, and not at the other points. The points take a looser SCF tolerance than the default, which moved a test's energy by under 0.2 meV. Where the carrier leaves its orbital on the defect, the difference of the two curves is extended as a straight line. Levels have Kumagai and Oba's correction (Phys. Rev. B 89, 195205), and count from that method's own band edges. The ions beyond the cell are added, as a second vibration that a point charge displaces, to the relaxation energies, Huang–Rhys factors, light, barriers and cross-sections. Cross-sections follow Alkauskas, Yan and Van de Walle (Phys. Rev. B 90, 075202), on each method's anharmonic curves. All take HSE06's electron–phonon coupling with the bands within 26 meV of the edge, uncorrected for the cell's charge, and a point charge's Sommerfeld factor at HSE06's harmonic mean mass. That analysis is by our own code. There is no spin–orbit coupling, dispersion term, vibrational entropy or narrowing of the gap by vibrations.", "lab_check": {"result": "This kind missed most of the marks that were set before it was compared with measurements. Only its levels passed. The figures are HSE06's, mostly for Si, Ge and GaN, and no gate oxide or silicon nitride was checked.", "levels": "Passed in HSE06 and DD-r²SCAN, and missed in the other two. 55 of 57 were found, and missed by 0.13 eV on average (10% of the gap), and by up to 0.67. DD-r²SCAN's missed by 0.13, HISS's by 0.18 and r²SCAN's by 0.28. Differences within a host missed by 0.14 eV, which is 90% of their mean size, though those over 0.2 eV had the right sign in 93% of pairs. The only three in oxides (Ga₂O₃ and ZnO) were all about 0.4 eV too shallow (34 to 71% of their depth). HSE06's gaps of GaN and AlN are 8% too narrow, and the other hybrids' 5 to 16% too wide. Oxides' gaps may be further off.", "relaxation_energies": "Missed. 20 were too large by 0.17 eV on average (53% of the measured mean), as an offset and not a factor, and the other hybrids' were larger still. In GaN about 0.07 eV of that comes from how the measured ones are defined. Changes within a host were good to 28%, and those over 0.1 eV had the right sign in 96% of pairs. Ten phonon energies were 37% too low, largely as they leave out the ions beyond the cell.", "light": "Missed. All 16 energies were too low, by 0.45 eV on average (17%; DD-r²SCAN's missed by 12% and HISS's by 11%) and by up to 1.3 in ZnO, though changes over 0.2 eV within a host all had the right sign. Ten widths in GaN were within 11% on average, but their order was unreliable.", "cross_sections": "Missed badly. 30 of 44 got a value. The 16 that release under three times their relaxation energy were off by a median factor of 10, and by up to 10⁵. The other 14 were off by a median factor of about 6,000, and by up to 10¹⁰ or more, nearly all too low, as were all 7 at attractive centres.", "barriers": "Missed. The cross-sections' own had a value for only 11, which missed by 0.02 eV on average, or as much as their size. Of the 16 classical barriers on the curves, 8 were under 0.1 eV, and the rest were 0.12 to 2.3 eV. So a high barrier or a small cross-section here doesn't show that the real capture is slow."}, "known_error": "A random sample, of 69 levels of 25 defects, was repeated in HSE06 in a cell about twice as large, at one k-point. In gaps over 2 eV the levels moved by 0.3% of the gap on average, the relaxation energies by 1.5% of their mean and the barriers by 5% of theirs. In narrower gaps those were 1.3%, 7% and 27%, the last mostly in a few cases. Cross-sections typically moved under twofold, but at worst by over 10⁵ (in Ge). By the later, fuller set of those repeats, about one in nine distances between the minima, and one in seven Huang–Rhys factors, moved by 10% or more. Searching 26 crossings in all coordinates changed their barriers by about 20% of their mean, and lowered 5 by over 0.1 eV. In a small cell, VASP's HSE06 repeated 172 sums of the two relaxation energies to 0.3% of their mean in the wider gaps, and to 0.5% in the narrower. In one more it ended in another electronic state, and was 55% higher. A barrier that rests on an extended curve is rough. Searching 47 defects again, with three times the random moves, found a state that was over 0.1 eV lower at 5 of their 154 stable charges (3%), all in oxides.", "definitions": "Q is the mass-weighted distance along the straight line from the higher charge's minimum (x = 0) to the lower's (x = 1). A charge's relaxation energy is its energy at the other's structure above its own minimum. Its phonon energy is from the cell's curvature along Q about that minimum, and its Huang–Rhys factor counts the phonons in its relaxation. A barrier on the curves is the least classical energy at which the two states meet, with the carrier at its band's edge. Tunnelling or a crossing off the line can make a real activation energy far lower, and a repulsive centre's field adds to it. Marcus's is (released − λ)²/4λ, for the mean relaxation energy λ, where the two are within twofold. A capture is inverted if it releases more than the final charge's relaxation energy. Light's energies are vertical ones, between the level and that band's edge. They're given where they lie in the gap and both charges keep the carrier on the defect, and don't show that it glows. A width is at half height, for a Gaussian. It takes one vibration along the line for all those in the cell, and so is narrower than they would give wherever soft and stiff ones both take part. A cross-section is for direct capture by many phonons alone, into one final structure, and is the coefficient over √(3kT/m), with the density-of-states mass. It leaves out capture through excited or hydrogen-like states, other vibrations, Auger capture and light, so a real one can be far larger. The carrier is taken to be in its band, though many oxides trap holes by themselves. A host's atom between the sites, with an empty site beside it, has sometimes just swung aside by about 1 Å, with its bonds whole. A small v is a vacancy.", "notes_with_values_in_HSE06_unless_they_name_another_method": ["Some of these results are doubtful; see the notes after them."], "band_gap_eV": {"HSE06": 5.77, "DD-r²SCAN": 6.95, "HISS": 6.62, "r²SCAN": 4.99}, "level_above_valence_band_eV": {"HSE06": 3.81, "DD-r²SCAN": 4.5, "HISS": 4.52, "r²SCAN": 3.2}, "distance_between_the_minima_u½Å": {"HSE06": 3.33, "DD-r²SCAN": 3.48, "HISS": 3.59, "r²SCAN": 3.08}, "longest_move_of_an_atom_Å": {"HSE06": 0.27, "DD-r²SCAN": 0.26, "HISS": 0.26, "r²SCAN": 0.26}, "part_of_each_relaxation_energy_from_ions_beyond_the_cell_eV": 0.21, "states": [{"charge": -2, "net_spin_μB": 1, "structure_in_HSE06": "One Ir lies between the sites, with 4 Si at 2.38 to 2.48 Å and 7 N at 2.43 to 3.00 Å. Of the host's other atoms, these have drawn together: Si–N from 3.11 to 1.98 Å.", "relaxation_energy_eV": {"HSE06": 0.99, "DD-r²SCAN": 1.15, "HISS": 1.14, "r²SCAN": 0.95}, "phonon_energy_meV": {"HSE06": 27, "DD-r²SCAN": 27, "HISS": 27, "r²SCAN": 28}, "Huang_Rhys_factor": {"HSE06": 31.0, "DD-r²SCAN": 37.0, "HISS": 37.0, "r²SCAN": 28.0}}, {"charge": -3, "net_spin_μB": 0, "structure_in_HSE06": "One Ir lies between the sites, with 4 Si at 2.33 to 2.44 Å and 7 N at 2.61 to 2.96 Å. Of the host's other atoms, these have drawn together: Si–N from 3.11 to 1.93 Å.", "relaxation_energy_eV": {"HSE06": 1.31, "DD-r²SCAN": 1.35, "HISS": 1.38, "r²SCAN": 1.24}, "phonon_energy_meV": {"HSE06": 31, "DD-r²SCAN": 30, "HISS": 30, "r²SCAN": 32}, "Huang_Rhys_factor": {"HSE06": 37.0, "DD-r²SCAN": 40.0, "HISS": 41.0, "r²SCAN": 34.0}}], "electron_capture": {"reaction": "Ir_i(-2) + e⁻ → Ir_i(-3)", "centre": "repulsive", "energy_released_eV": {"HSE06": 1.96, "DD-r²SCAN": 2.45, "HISS": 2.11, "r²SCAN": 1.79}, "barrier_on_the_curves_eV": {"HSE06": 0.1, "DD-r²SCAN": 0.31, "HISS": 0.13, "r²SCAN": 0.07}, "Marcus's_barrier_eV": {"HSE06": 0.14, "DD-r²SCAN": 0.29, "HISS": 0.14, "r²SCAN": 0.11}, "emitted_light_eV": {"HSE06": 0.65, "DD-r²SCAN": 1.1, "HISS": 0.73, "r²SCAN": 0.56}, "its_width_at_0_K_eV": {"DD-r²SCAN": 0.55, "HISS": 0.55}, "absorbed_light_that_frees_the_carrier_eV": {"HSE06": 2.95, "DD-r²SCAN": 3.6, "HISS": 3.25, "r²SCAN": 2.74}, "doubts_on_the_cross_section": "With the coupling at Ir_i(-3) instead, HSE06 gives 7e-21 cm², though that coupling may be another orbital's. A point charge overstates the repulsion of so heavy or weakly screened a carrier.", "direct_multiphonon_cross_section_at_300_K_cm²": {"HSE06": 3e-22, "DD-r²SCAN": 1e-23, "HISS": 1.9e-22, "r²SCAN": 4.4e-22}, "its_range_among_the_hybrids_in_decades": 1.5, "in_HSE06": {"coupling_eV_per_u½Å": 0.02, "coupling_taken_at": "Ir_i(-2)", "Sommerfeld_factor_at_300_K": 1.1e-05, "coefficient_at_300_K_cm³_per_s": 4.2e-15, "cross_section_cm²": {"150 K": 3.8e-24, "450 K": 2.9e-21}, "its_activation_energy_near_300_K_eV": 0.15}}, "hole_capture": {"reaction": "Ir_i(-3) + h⁺ → Ir_i(-2)", "centre": "attractive", "energy_released_eV": {"HSE06": 3.81, "DD-r²SCAN": 4.5, "HISS": 4.52, "r²SCAN": 3.2}, "barrier_rests_on_an_extended_curve_in": "HSE06, DD-r²SCAN, HISS and r²SCAN", "barrier_on_the_curves_eV": {"HSE06": 2.3, "DD-r²SCAN": "over 2.5", "HISS": "over 2.5", "r²SCAN": 1.49}, "Marcus's_barrier_eV": {"HSE06": 1.53, "DD-r²SCAN": 2.11, "HISS": 2.1, "r²SCAN": 1.02}, "emitted_light_eV": {"HSE06": 2.81, "DD-r²SCAN": 3.35, "HISS": 3.38, "r²SCAN": 2.25}, "its_width_at_0_K_eV": {"DD-r²SCAN": 0.5}, "absorbed_light_that_frees_the_carrier_eV": {"HSE06": 5.12, "DD-r²SCAN": 5.85, "HISS": 5.9, "r²SCAN": 4.43}, "doubts_on_the_cross_section": "In HSE06 the capture releases over three times its relaxation energy, where one vibration gives far too little, and other routes usually take over. An attractive centre often captures much faster through its hydrogen-like states.", "direct_multiphonon_cross_section_at_300_K_cm²": {"HSE06": "under 1e-24", "DD-r²SCAN": "under 1e-24", "HISS": "under 1e-24", "r²SCAN": 2.9e-22}, "in_HSE06": {"coupling_eV_per_u½Å": 0.028, "coupling_taken_at": "Ir_i(-2)", "Sommerfeld_factor_at_300_K": 62.0}}, "agreement_between_methods": {"the_level_lies": {"in the gap's upper half": "HSE06, DD-r²SCAN, HISS and r²SCAN"}, "the_lower_barrier_on_the_curves_is": {"the electron's": "HSE06, DD-r²SCAN, HISS and r²SCAN"}, "the_electron's_capture_is": {"inverted": "HSE06, DD-r²SCAN, HISS and r²SCAN"}, "the_hole's_capture_is": {"inverted": "HSE06, DD-r²SCAN, HISS and r²SCAN"}, "range_of_λ_among_the_hybrids_as_percent_of_its_mean": 9}, "atoms_in_HSE06": {"orbital_that_takes_the_carrier": "By Löwdin's projections at x = 0.5 and one k-point, which can make like atoms differ, it has 64% on Ir1 (mostly d) and 15% on N1 (mostly p), and 1% on the half of the atoms that is furthest from the defect.", "bonds_and_near_distances_that_change_most_Å_from_-2_to_-3": ["N1–Ir1 2.427 → 2.859", "Si4–Ir1 2.477 → 2.393", "Si1–N6 1.789 → 1.862", "Si2–Ir1 2.397 → 2.326", "Si1–N2 1.850 → 1.913", "Si3–N7 1.748 → 1.806"], "columns": "atom | place at x = 0, in Å from the defect's middle | move to x = 1, in Å | moments at x = 0 and 1, in μB | Bader charges likewise", "nearest_atoms": ["Ir1 | 0.00 0.00 0.00 | 0.02 -0.09 -0.17 | 0.66 0.00 | -1.31 -1.81", "Si1 | -1.94 0.74 1.16 | 0.15 0.03 -0.03 | 0.01 0.00 | 3.04 2.94", "Si2 | -1.69 -1.69 -0.15 | 0.02 0.01 -0.03 | 0.02 0.00 | 3.06 3.04", "Si3 | 0.22 2.42 -0.24 | -0.07 -0.08 0.07 | 0.01 0.00 | 3.13 3.10", "Si4 | -1.81 0.80 -1.49 | 0.03 -0.03 0.01 | 0.01 0.00 | 2.95 2.95", "N2 | -2.75 -0.24 -0.18 | 0.00 -0.01 0.01 | 0.00 0.00 | -2.34 -2.33", "N4 | -0.96 -2.42 1.34 | -0.01 -0.01 0.01 | 0.00 0.00 | -2.37 -2.37", "N5 | -0.93 -2.33 -1.65 | -0.05 -0.10 -0.04 | 0.05 0.00 | -2.37 -2.37", "N7 | 0.51 4.15 -0.18 | -0.01 -0.03 0.01 | 0.00 0.00 | -2.39 -2.38"]}, "curves_in_HSE06": {"columns": "x | Q in u½Å | the cell's energy in eV above its own minimum, of Ir_i(-2) | of Ir_i(-3). Brackets mark a point that the curve leaves out, as one charge's electrons are changing their state there or before it, and a dash one that wasn't obtained.", "points": ["-1.41 | -4.70 | 2.680 | (5.428)", "-1.10 | -3.67 | 1.456 | (4.053)", "-0.76 | -2.54 | 0.630 | 2.939", "-0.39 | -1.29 | 0.151 | 1.958", "0.00 | 0.00 | 0.000 | 1.101", "0.25 | 0.83 | 0.059 | 0.646", "0.50 | 1.67 | 0.231 | 0.297", "0.75 | 2.50 | 0.500 | 0.076", "1.00 | 3.33 | (0.789) | 0.000", "1.34 | 4.46 | (1.274) | 0.148", "1.68 | 5.60 | (2.013) | 0.606", "2.03 | 6.77 | (3.074) | 1.402", "2.40 | 7.99 | – | 2.598"]}, "repeats": {"HSE06_in_84_sites_at_one_k_point": {"level_above_valence_band_eV": 3.75, "distance_u½Å": 3.22, "relaxation_energies_eV": [0.96, 1.32], "barriers_eV": {"electron": 0.11, "hole": "not found, as too few points count"}, "sum_of_that_cell's_own_two_relaxation_energies_at_those_structures_eV": {"HSE06 in our DFT code": 1.763, "HSE06 in VASP 6.6.1, at 600 eV": 1.761, "the RPA on HSE06's orbitals, in our DFT code, for which one k-point is rough, above all in a narrow gap": 1.758}}, "HSE06_in_336_sites_at_one_k_point": {"level_above_valence_band_eV": 3.85, "distance_u½Å": 3.45, "relaxation_energies_eV": [1.0, 1.32], "barriers_eV": {"electron": 0.08}, "cross_sections_at_300_K_cm²": {"electron": 4.4e-22, "hole": "under 1e-24"}}}, "host_crystal": {"primitive_cell_Å": ["0.0000 0.0000 -2.9061", "3.8027 -6.5865 0.0000", "-7.6055 0.0000 0.0000"], "supercell_matrix": [[0, 2, 1], [0, 1, -1], [-4, -1, 0]], "nearest_image_Å": 13.2, "means_over_directions_in_r²SCAN": {"optical_permittivity": 4.02, "static_permittivity": 7.75, "mean_longitudinal_optical_phonon_meV": 130}, "masses_of_one_band_and_valley_in_HSE06": {"electron": {"density_of_states": 0.71, "harmonic_mean": 0.47}, "hole": {"density_of_states": 1.0, "harmonic_mean": 0.96}}}, "notes_on_the_results": {"notes_with_values_in_HSE06_unless_they_name_another_method": ["This Ir_i(-2) lies 0.13 eV above the lowest that was found at that charge, and so is metastable. The level between the two charges' lowest states is at 3.94 eV from the valence band's edge.", "Ir_i(-2) is never the lowest charge (a negative U), by at least 0.51 eV: -1 and -3 are equal at 4.45 eV from the valence band's edge.", "In HSE06, HISS and r²SCAN the carrier changes its orbital on the defect between the minima. The curves keep to one orbital, so barriers beyond that change are less sure."]}, "run_times": ["HSE06 relaxation and search for lower electronic states in our DFT code, 4 runs (169 atoms): 20 to 37 s each on one H200.", "HSE06 in our DFT code: both charges' relaxations, the points of both curves, and the searches for lower electronic states, 3 runs (85 to 337 atoms): 69 to 373 s each on one H200.", "HSE06 relaxation of the perfect supercell, and band edges in the primitive cell, in our DFT code, 3 runs (84 to 336 atoms): 14 to 27 s each on one H200.", "HSE06 electron–phonon couplings with the band edges in our DFT code, 2 runs (169 to 337 atoms): 93 to 324 s each on one H200.", "DD-r²SCAN in our DFT code: both charges' relaxations, the points of both curves, and the searches for lower electronic states (169 atoms): 224 s on one H100.", "DD-r²SCAN relaxation of the perfect supercell, and band edges in the primitive cell, in our DFT code (168 atoms): 15 s on one H200.", "HISS in our DFT code: both charges' relaxations, the points of both curves, and the searches for lower electronic states (169 atoms): 236 s on one H200.", "HISS relaxation of the perfect supercell, and band edges in the primitive cell, in our DFT code (168 atoms): 37 s on one H200.", "r²SCAN in our DFT code: both charges' relaxations, the points of both curves, and the searches for lower electronic states (169 atoms): 603 s on 32 vCPUs (AMD EPYC).", "r²SCAN relaxation of the perfect supercell, and band edges in the primitive cell, in our DFT code (168 atoms): 10 s on 32 vCPUs (AMD EPYC).", "two points in the RPA on HSE06's orbitals in our DFT code, in the small cell, 2 runs (85 atoms): 109 to 168 s each on one H200."]}